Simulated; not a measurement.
{"formula": "HgCd3Te4", "space_group": "I-42m", "property": "point defect", "of": {"defect": "Cd on Hg's site"}, "method": {"name": "HSE06 supercell at one k-point, with the atoms held where r²SCAN+rVV10 left them after a search in PBEsol, and corrected for its size", "program": "VASP 6.6.1, with our DFT code for the band gap and the permittivities, and pydefect 0.10.1 for the correction", "known_error": "This sort of defect wasn't checked systematically, but donors' levels deeper than 0.1 eV were 0.3 eV from measured ones on average, and anion vacancies' 0.5 eV."}, "notes": ["Charges from +2 to −2 were calculated, in a supercell of 48 atoms whose images lie 12.2 Å apart. There, at one mean-value k-point, away from Γ, VASP relaxed 14 defect structures with PBEsol, and then, with r²SCAN+rVV10, the best at each charge that the defect held. A relaxation stops, often at its first step in the second functional, once it is predicted to gain under 4 meV more in the first or 8 meV in the second, and that gain is counted. One that runs out of steps may have up to 50 meV left. The size correction (after Kumagai and Oba) uses a static permittivity of 12.9.", "An electron that might trap itself beside it wasn't sought. Only the nearest neighbours are listed, so longer bonds may be left out.", "The remaining notes are on the crystal's structure and ground state.", "Without spin–orbit coupling, a narrow gap in r²SCAN+rVV10 of a compound of Sb, Te, Hg or Tl can be too wide as well as too narrow.", "With spin–orbit coupling a gap in r²SCAN+rVV10 is usually too narrow, so it needn't be nearer the real one than the gap without."], "caution": "Some of these results are doubtful; see the notes after them.", "structure": {"cell": {"a": 6.518, "c": 13.042}, "sites": [["Hg", "2a", 0, 0, 0], ["Cd", "2b", 0, 0, 0.5], ["Cd", "4d", 0, 0.5, 0.25], ["Te", "8i", 0.2494, 0.2494, 0.3747]], "relaxed_in": "r²SCAN+rVV10", "starting_structure": "a calculated one from the Alexandria database"}, "values": {"host_band_gap_eV": 1.15, "stable_charges": [0], "transition_levels": []}, "ground_state": {"method": "r²SCAN+rVV10", "program": "our DFT code", "energy_above_hull_meV_per_atom": 3, "magnetic_order": "none"}, "notes_on_the_results": {"notes": ["VASP then ran HSE06 on one of the defect's structures and on the perfect cell, with the atoms held. Those are the states that were stable in r²SCAN or might become so, and the hybrid hasn't tested any other charge. The valence-band top is the perfect cell's highest level, moved by r²SCAN's step from its k-point to the true top, and the gap of 1.1 eV is HSE06's by our DFT code. These values leave out spin–orbit coupling, which narrows the ground state's gap by 0.25 eV.", "The defect is neutral at every Fermi level, with no level found in the gap. No positive state was found to be stable in the gap. No negative state was found to be stable in the gap.", "Counting from the valence-band top, the study from r²SCAN+rVV10's energies, in the same gap, has no level in the gap.", "At a charge of 0, it has 4 Te at 2.82 Å, where Hg had 4 Te at 2.83 Å.", "Another form of this crystal is 1 meV per atom lower, so this one may be unstable to a distortion that this supercell can't hold."]}, "run_times": {"this_property": ["Our DFT code, r²SCAN single point, 2 runs (8 atoms): 5 s (32 k-points) and 15 s (147 k-points) on 4 vCPUs (Intel Xeon 6975P-C).", "Our DFT code, r²SCAN single point with band energies, 3 runs (8 atoms, 75 k-points): from 7 s (bands at 4 k-points) to 22 s (bands at 61 k-points) on 4 vCPUs (AMD EPYC), summing to 49 s.", "Our DFT code, HSE06 single point (8 atoms, 75 k-points): 80 s on 16 vCPUs (Intel Xeon).", "Our DFT code, r²SCAN DFPT Γ-point phonons, permittivity and Born charges with their ground state (8 atoms, 147 k-points, further k-points of its own for the field's response): 69 s on 16 vCPUs (AMD EPYC).", "pydefect, finite-size charge corrections, 13 runs: 2 to 3 s each on 4 vCPUs, summing to 32 s.", "Its runs, timed or not, include those on the perfect crystal, and the semilocal search for the defect's structures."]}}